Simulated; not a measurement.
{"formula": "Ti4NbAu3", "space_group": "P4/mmm", "property": "relaxed structure and formation energy", "method": {"name": "r²SCAN", "program": "our DFT code", "known_error": "On alloys and other crystals with few anions or none in our tests, it missed measured formation enthalpies by 0.05 eV per atom and volumes by 1.5% on average. Its competing phases and elements may have used any of our builds. Put on one zero, their energies agreed within 0.13 meV per atom in nine of ten, but about one magnetic run in fifty ended in another state."}, "notes": ["The values with spin–orbit coupling rest on a further run, with no atom moved and the spins started along c. All the others leave it out. In our tests on six compounds, our DFT code and VASP differed by 0.01 eV per atom on average in the coupling's effect on the formation energy.", "The hull is built from a list of measured and predicted phases of these elements, in the same method. Most of those were relaxed by a learned potential and then loosely by DFT, which in a few left the potential's cell as it was.", "In our tests the cohesive energies of 22 transition metals missed by 0.4 eV per atom on average, and a compound carries its elements' errors in proportion.", "The states at the Fermi level are averaged over about 0.1 eV.", "A label such as Ti1 counts that element's sites, in the structure's order.", "The formation energy is relative to ω-Ti (lower in r²SCAN than its usual form), bcc Nb and fcc Au.", "Our list of phases has no other structure of this formula, so none was compared.", "r²SCAN can give a metal moments that are too large, or that the real one lacks, and can choose the wrong order."], "caution": "Some of these results are doubtful; see the notes after them.", "values": {"formation_energy_eV_per_atom": -0.319, "energy_above_hull_meV_per_atom": 85, "cohesive_energy_eV_per_atom": 4.75, "band_gap_eV": 0.0, "states_at_fermi_level_per_eV_per_atom": 0.9, "unenhanced_sommerfeld_coefficient_mJ_per_K2_per_mol_of_atoms": 2.12, "density_g_per_cm3": 10.57, "volume_Å3_per_atom": 17.19, "magnetic_order": "antiferromagnetic", "kind_of_order_is_decided_in_this_method": false, "net_moment_μB_per_formula_unit": 0.0, "formation_energy_with_spin_orbit_eV_per_atom": -0.346, "band_gap_with_spin_orbit_eV": 0.0, "states_at_fermi_level_with_spin_orbit_per_eV_per_atom": 0.94, "dimensions_of_bonding": 3, "is_polar": false, "nearest_neighbours_Å": {"Ti–Nb": 2.78, "Ti–Au": 2.8}, "neighbours": {"Ti1": "4 Nb at 2.78 Å, 4 Au at 2.80 Å and 6 Ti (1 at 3.15, 4 at 3.23 and 1 at 3.36 Å)", "Ti2": "8 Au (4 at 2.81 and 4 at 2.88 Å) and 6 Ti (4 at 3.23, 1 at 3.29 and 1 at 3.36 Å)", "Nb": "8 Ti at 2.78 Å, 2 Au at 3.20 Å and 4 Nb at 3.23 Å", "Au1": "8 Ti at 2.81 Å and 4 Au at 3.23 Å", "Au2": "8 Ti (4 at 2.80 and 4 at 2.88 Å), 1 Nb at 3.20 Å and 4 Au at 3.23 Å"}, "lowest_mixture_of_other_formulas": [{"formula": "TiAu", "space_group": "Pmma", "share_of_atoms": 0.5, "formation_energy_eV_per_atom": -0.478, "structure_is_from": "the Materials Project"}, {"formula": "Ti2NbAu", "space_group": "Ama2", "share_of_atoms": 0.5, "formation_energy_eV_per_atom": -0.33, "structure_is_from": "our own calculations"}], "energy_above_that_mixture_meV_per_atom": 85}, "structure": {"cell": {"a": 3.232, "c": 13.166}, "sites": [["Ti", "2g", 0, 0, 0.1197], ["Ti", "2g", 0, 0, 0.3752], ["Nb", "1c", 0.5, 0.5, 0], ["Au", "1d", 0.5, 0.5, 0.5], ["Au", "2h", 0.5, 0.5, 0.2427]], "relaxed_in": "r²SCAN", "before_relaxation": {"source": "a calculated one from the Alexandria database", "space_group": "P4/mmm", "cell": {"a": 3.282, "c": 12.922}, "sites": [["Ti", "2g", 0, 0, 0.1194], ["Ti", "2g", 0, 0, 0.3751], ["Nb", "1c", 0.5, 0.5, 0], ["Au", "1d", 0.5, 0.5, 0.5], ["Au", "2h", 0.5, 0.5, 0.2463]]}}, "notes_on_the_results": {"notes": ["DFT reaches this structure both by itself and after a learned potential has taken the relaxation's first steps. No distortion of lower symmetry was looked for, except any that an order of spins or orbitals brings, so the crystal may be unstable against one.", "The magnetic order is undecided, since the lowest states are too close to rank with confidence."]}, "run_times": {"relaxation_and_ground_state": ["The learned potential PET-MAD, first guess at the structure, which DFT may not use (8 atoms): 12 s on 4 vCPUs (AMD EPYC).", "Our DFT code, r²SCAN single point, 12 runs: from 11 s (8 atoms, 256 k-points, light settings) to 58 s (16 atoms, 128 k-points, spin-polarised, light settings) on 4 vCPUs (Intel Xeon), summing to 6.8 min.", "Our DFT code, r²SCAN single point, 7 runs (spin-polarised): from 14 s (16 atoms, 128 k-points, light settings) to 63 s (16 atoms, 320 k-points) on 16 vCPUs (Intel Xeon), summing to 4.0 min.", "Our DFT code, r²SCAN relaxation, 5 runs (spin-polarised): from 20 s (8 atoms, 288 k-points, 7 steps) to 2.2 min (16 atoms, 320 k-points, 9 steps) on 16 vCPUs, summing to 5.0 min.", "Our DFT code, r²SCAN relaxation (8 atoms, 128 k-points, spin-polarised, 4 steps): 27 s on 4 vCPUs (Intel Xeon).", "Our DFT code, r²SCAN single point with band energies (16 atoms, 338 k-points, bands at 102 k-points, spin-polarised): 88 s on 16 vCPUs (Intel Xeon).", "Our DFT code, r²SCAN single point with density of states (16 atoms, 98 k-points, 784-point k-mesh for the density of states, spin-polarised): 29 s on 16 vCPUs (Intel Xeon).", "Our DFT code, r²SCAN+SOC single point with density of states (16 atoms, 98 k-points, 784-point k-mesh for the density of states): 3.2 min on 16 vCPUs (Intel Xeon).", "Together these used 4.3 vCPU-hours."]}}